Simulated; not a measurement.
{"formula": "Sr3W2O9", "space_group": "R-3c", "property": "Seebeck coefficient against doping and temperature", "of": {"carriers": "electrons"}, "method": {"name": "Boltzmann equation at a constant relaxation time, on HSE06's bands with spin–orbit coupling, as our own script fitted them to its levels and r²SCAN's", "program": "The DFT code and BoltzTraP2 26.3.1", "known_error": "In our only tests with gaps over 1 eV in r²SCAN, on three oxides and TiCoSb, whose gaps reach 2.2 eV, it fell short of all 14 measured coefficients, typically by a third."}, "notes": ["BoltzTraP2 interpolated the bands from 66 k-points that symmetry leaves distinct, and misses further points near the edges by about 2 meV.", "Each mass is that of one parabolic band with as many electrons and the same conductivity or Seebeck coefficient.", "The values without an axis are for grains of all orientations side by side.", "While one sign of carrier conducts, the coefficient depends on how the relaxation time changes with energy, and not on its length. The second set of values has scattering in proportion to the density of states, which in doped crystals missed measurements by more, nearly always falling short, and sometimes had the wrong sign.", "Doping only moves the Fermi level in the static crystal's bands, which is crude at 10²¹ per cm³. Phonon drag and polarons are left out, and whether the crystal can be so doped or so heated isn't calculated.", "The remaining notes are on the crystal's structure and ground state.", "In a wide-gap oxide of Ti, V, Nb, Ta, Mo or W, the gap in r²SCAN is typically 0 to 15% below the measured edge of absorption, by our tests."], "caution": "Some of these results are doubtful; see the notes after them.", "structure": {"cell": {"a": 9.769, "c": 13.559}, "sites": [["Sr", "18e", 0.3253, 0, 0.25], ["W", "12c", 0, 0, 0.1424], ["O", "18e", 0.8493, 0, 0.25], ["O", "36f", 0.005, 0.1706, 0.4132]], "relaxed_in": "r²SCAN", "starting_structure": "a calculated one from the Materials Project"}, "values": {"net_doping_per_cm3": [1e+18, 1e+19, 1e+20, 1e+21], "seebeck_coefficient_microvolt_per_K": {"300 K": [-754, -556, -357, -155], "600 K": [-794, -595, -396, -195], "900 K": [-820, -622, -423, -224]}, "seebeck_coefficient_with_scattering_by_density_of_states_microvolt_per_K": {"300 K": [-751, -553, -355, -160], "600 K": [-802, -604, -405, -206], "900 K": [-826, -628, -429, -229]}, "seebeck_coefficient_by_axis_microvolt_per_K": {"a": {"300 K": [-744, -546, -347, -144], "600 K": [-791, -592, -394, -194], "900 K": [-827, -628, -430, -232]}, "c": {"300 K": [-759, -561, -362, -160], "600 K": [-795, -596, -397, -196], "900 K": [-817, -619, -420, -220]}}, "conductivity_over_relaxation_time_1e18_per_ohm_m_s": {"300 K": [0.0052, 0.052, 0.51, 4.6], "600 K": [0.0036, 0.036, 0.35, 3.3], "900 K": [0.0027, 0.027, 0.27, 2.5]}, "conductivity_over_relaxation_time_by_axis_1e18_per_ohm_m_s": {"a": {"300 K": [0.0024, 0.024, 0.24, 2.1], "600 K": [0.0016, 0.016, 0.16, 1.4], "900 K": [0.0012, 0.012, 0.12, 1.1]}, "c": {"300 K": [0.011, 0.11, 1.1, 9.7], "600 K": [0.0075, 0.075, 0.75, 6.9], "900 K": [0.0057, 0.057, 0.57, 5.3]}}, "fermi_level_above_the_conduction_band_bottom_eV": {"300 K": [-0.18, -0.12, -0.06, 0.0], "600 K": [-0.4, -0.29, -0.17, -0.04], "900 K": [-0.64, -0.46, -0.28, -0.09]}, "conductivity_mass_in_electron_masses": {"300 K": [5.4, 5.4, 5.5, 6.1], "600 K": [7.9, 7.9, 8.0, 8.7], "900 K": [10, 10, 10, 11]}, "seebeck_mass_in_electron_masses": {"300 K": [7.6, 7.5, 7.4, 6.4], "600 K": [5.1, 5.1, 5.1, 4.6], "900 K": [4.2, 4.2, 4.2, 3.9]}, "highest_power_factor_over_relaxation_time_1e10_W_per_m_K2_s": {"300 K": 12, "600 K": 12, "900 K": 13}, "doping_at_that_power_factor_per_cm3": {"300 K": 7e+20, "600 K": 1e+21, "900 K": 1e+21}, "seebeck_coefficient_at_that_power_factor_microvolt_per_K": {"300 K": -193, "600 K": -195, "900 K": -224}, "gap_of_these_bands_eV": 4.9}, "ground_state": {"method": "r²SCAN", "program": "dft", "energy_above_hull_meV_per_atom": 70, "magnetic_order": "none"}, "notes_on_the_results": {"notes": ["The electrons are so heavy that they may hop rather than move in bands, which the calculation assumes.", "The bands are r²SCAN's, corrected by a fit to HSE06's own levels at 36 k-points. Near the edges the fit misses a point that is left out of it by about 4 meV, on average.", "The bands have a gap of 4.90 eV, against a gap of 3.80 eV in r²SCAN with spin–orbit coupling.", "Within 0.3 eV of their bottom, the conduction bands have minima at a point near k = (0.28, 0.23, 0) (one valley), at the zone-boundary point k = (0, 0, 1.5) (one valley, 0.05 eV higher), at a point near k = (0, 0, 1.2) (2 valleys, 0.21 eV higher), at the zone-boundary point k = (0, 0, 1.5) (one valley, 0.23 eV higher) and further off at other points. Here k is in the reciprocal axes of the conventional cell. Valleys with a barrier of under 15 meV between them count as one.", "The highest power factor is sought among the dopings of 10¹⁷ to 10²¹ per cm³ that give the coefficient the carriers' own sign, and leave the Fermi level within 0.5 eV of the gap. At 600 and 900 K it is still rising at one of those limits."]}, "run_times": {"this_property": ["r²SCAN+SOC single point with band energies, 4 runs (28 atoms, 32 k-points): from 12 s (bands at 6 k-points) to 2.9 min (bands at 60 k-points) on 16 vCPUs, summing to 4.2 min.", "Gaussian-process model of a hybrid's correction to the bands, 3 runs: 1 s each on 4 vCPUs (AMD EPYC), summing to 3 s.", "HSE06+SOC single point with band energies, 5 runs (28 atoms, 3×3×3 k-mesh, bands at 6 k-points, light settings): 8.4 to 11 min each on 16 vCPUs (Intel Xeon), summing to 49 min.", "BoltzTraP2, band interpolation and Boltzmann transport (28 atoms, 26 bands, 66 irreducible k-points): 4 s on 4 vCPUs (AMD EPYC).", "BoltzTraP2, band interpolation and search for valleys (28 atoms, 26 bands, 66 irreducible k-points): 2 s on 4 vCPUs (AMD EPYC).", "Together these used 14 vCPU-hours."]}}